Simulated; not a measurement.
{"formula": "Mg2NiWO6", "space_group": "R3", "property": "relaxed structure and formation energy", "method": {"name": "r²SCAN+U (U = 2.4 eV on Ni and 3 eV on W)", "program": "dft", "known_error": "On oxides and halides with a U in our tests, it missed measured formation enthalpies by 0.03 eV per atom and volumes by 1% on average. Its competing phases and elements may have used one too. Put on one zero, their energies agreed within 0.13 meV per atom in nine of ten, but about one magnetic run in fifty ended in another state."}, "notes": ["A learned potential took the relaxation's first steps, and DFT finished it. No distortion of lower symmetry was looked for, except any that an order of spins or orbitals brings, so the crystal may be unstable against one.", "The values with spin–orbit coupling rest on a further run, with no atom moved and the spins started along c. All the others leave it out.", "The hull is built from a list of measured and predicted phases of these elements, in the same method. Most of those were relaxed by a learned potential and then loosely by DFT, which in a few left the potential's cell as it was.", "The energies of the metals with a U, and of O₂, F₂ and Cl₂, each have a shift that is fitted to measured formation enthalpies.", "A label such as Mg1 counts that element's sites, in the structure's order.", "The formation energy is relative to hcp Mg, Ni's fitted energy, W's fitted energy and O₂'s fitted energy.", "Its gap is called direct or indirect in the zone of the magnetic cell, which is twice as large as the crystal's primitive cell and folds its bands.", "The formation energy isn't corrected for spin–orbit coupling.", "In our tests on oxides of divalent Mn or Ni, the gap in r²SCAN with a U was mostly too narrow, by up to 1.8 eV.", "With spin–orbit coupling a gap in r²SCAN+U is usually too narrow, so it needn't be nearer the real one than the gap without.", "r²SCAN+U can choose the wrong magnetic order, or give one to a crystal that really has none."], "values": {"formation_energy_eV_per_atom": -2.373, "energy_above_hull_meV_per_atom": 51, "band_gap_eV": 3.26, "gap_is_direct": false, "least_direct_gap_eV": 3.3, "density_g_per_cm3": 6.17, "volume_Å3_per_atom": 10.42, "magnetic_order": "antiferromagnetic", "kind_of_order_is_decided_in_this_method": true, "net_moment_μB_per_formula_unit": 0.0, "band_gap_with_spin_orbit_eV": 3.15, "dimensions_of_bonding": 3, "is_polar": true, "nearest_neighbours_Å": {"W–O": 1.88, "Mg–O": 2.0, "Ni–O": 2.02}, "neighbours": {"Mg1": "6 O (3 at 2.00 and 3 at 2.19 Å) [MgO₆ octahedron, angles 79 to 107°]", "Mg2": "6 O (3 at 2.05 and 3 at 2.14 Å) [MgO₆ octahedron, angles 75 to 104°]", "Ni": "6 O (3 at 2.02 and 3 at 2.16 Å) [NiO₆ octahedron, angles 81 to 99°]", "W": "6 O (3 at 1.88 and 3 at 1.97 Å) [WO₆ octahedron, angles 82 to 97°]", "O1": "1 W at 1.88 Å, 2 Mg at 2.05 and 2.19 Å and 1 Ni at 2.16 Å", "O2": "1 W at 1.97 Å, 2 Mg at 2.00 and 2.14 Å and 1 Ni at 2.02 Å"}, "shortest_distances_of_other_pairs_Å": {"Mg–W": 2.81, "Mg–Ni": 2.9, "Ni–W": 3.71, "Mg–Mg": 3.73}, "lowest_mixture_of_other_formulas": [{"formula": "MgWO4", "space_group": "P2/c", "share_of_atoms": 0.6, "formation_energy_eV_per_atom": -2.603, "structure_is_from": "the Materials Project"}, {"formula": "MgNi3O4", "space_group": "Pm-3m", "share_of_atoms": 0.2, "formation_energy_eV_per_atom": -1.7, "structure_is_from": "our own calculations"}, {"formula": "Mg3NiO4", "space_group": "Pm-3m", "share_of_atoms": 0.2, "formation_energy_eV_per_atom": -2.607, "structure_is_from": "the Materials Project"}], "energy_above_that_mixture_meV_per_atom": 51}, "structure": {"cell": {"a": 5.115, "c": 13.802}, "sites": [["Mg", "3a", 0, 0, 0], ["Mg", "3a", 0, 0, 0.5016], ["Ni", "3a", 0, 0, 0.2099], ["W", "3a", 0, 0, 0.7054], ["O", "9b", 0.0322, 0.3341, 0.7731], ["O", "9b", 0.0453, 0.6769, 0.2793]], "relaxed_in": "r²SCAN+U (U = 2.4 eV on Ni and 3 eV on W)", "before_relaxation": {"source": "a calculated one from the Alexandria database", "space_group": "R3", "cell": {"a": 5.184, "c": 13.994}, "sites": [["Mg", "3a", 0, 0, 0], ["Mg", "3a", 0, 0, 0.499], ["Ni", "3a", 0, 0, 0.2088], ["W", "3a", 0, 0, 0.7031], ["O", "9b", 0.0327, 0.3356, 0.7727], ["O", "9b", 0.044, 0.6767, 0.2784]]}}, "notes_on_the_results": {"notes": ["Through its 6 O, Mg1 shares a face with 1 Ni, edges with 3 W, and corners with 6 Mg (Mg–O–Mg 124 to 128°) and 3 Ni. Through its 6 O, Mg2 shares a face with 1 W, edges with 3 Ni, and corners with 6 Mg (Mg–O–Mg 124 to 128°) and 3 W. Through its 6 O, Ni shares a face with 1 Mg, edges with 3 Mg, and corners with 3 Mg and 6 W. Through its 6 O, W shares a face with 1 Mg, edges with 3 Mg, and corners with 3 Mg and 6 Ni.", "Another structure of this formula, one from the Materials Project in space group P2_1/c, lies 35 meV per atom above the crystal.", "Occupations of the d shells' natural orbitals, out of 1 for each spin, with U = 2.4 eV on Ni and 3 eV on W: Ni, majority 1.00 × 3, 0.99 × 2 and minority 1.00 × 2, 0.99, 0.13 × 2; W, 0.40 × 2, 0.34, 0.33 × 2 in both spins."]}, "run_times": {"relaxation_and_ground_state": ["The learned potential PET-OMat, first guess at the structure, which DFT may not use (10 atoms): 8 s on 4 vCPUs (AMD EPYC).", "r²SCAN+U single point, 6 runs: from 8 s (10 atoms, 98 k-points, light settings) to 20 s (20 atoms, 49 k-points, spin-polarised, light settings) on 4 vCPUs (AMD EPYC), summing to 67 s.", "r²SCAN+U single point, 5 runs (spin-polarised): from 10 s (10 atoms, 8×8×8 k-mesh) to 22 s (20 atoms, 256 k-points) on 16 vCPUs, summing to 85 s.", "r²SCAN+U relaxation (10 atoms, 98 k-points, spin-polarised, 7 steps): 10 s on 16 vCPUs (AMD EPYC).", "r²SCAN+U single point with band energies, 3 runs (20 atoms, 256 k-points, spin-polarised): from 20 s (bands at 15 k-points) to 27 s (bands at 46 k-points) on 16 vCPUs (AMD EPYC), summing to 70 s.", "r²SCAN+U single point with band energies (20 atoms, 32 k-points, bands at 11 k-points, spin-polarised): 24 s on 4 vCPUs (AMD EPYC).", "r²SCAN+U+SOC single point with band energies, 2 runs (20 atoms, 32 k-points): 50 s (bands at 11 k-points) and 6.9 min (with a search for the band edges over many further k-points) on 16 vCPUs (AMD EPYC).", "Together these used 2.9 vCPU-hours."]}}